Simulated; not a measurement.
{"material": "amorphous Hf₈₉Al₁₁ oxide", "nominal_atomic_percent": {"Al": 3.74, "Hf": 30.22, "O": 66.04}, "how_its_cells_were_made": "The learned potential PET-MAD-S 1.6 cooled 6 melts of about 101 atoms (starting temperature 4000 to 4500 K) at 91 to 260 K/ps, with its pressure corrected to DFT's, to 45% of their starting temperature, and then to 300 K in a few ps. VASP, in r²SCAN+rVV10 without spin, then relaxed each glass's atoms and volume at 0 K. Springs kept the hot anions from pairing. So fast a quench leaves more disorder than a real glass has, and the composition may really crystallise or unmix.", "cells": 6, "density": {"method": "The volume that VASP's r²SCAN+rVV10 gave after the learned potential's quench.", "known_error": "It was 4% from the measured density (root mean square) in 45 oxide glasses and dense films.", "g_per_cm3": 8.89}, "thermal_conductivity": {"method": "Calculated by the harmonic theory of Allen and Feldman, in r²SCAN+rVV10 without spin, by our plane-wave PAW DFT code. That relaxed each cell's atoms again at its volume, to 0.003 eV/Å, and found its force constants by perturbation theory, at 500 eV and Γ. They were interpolated to 4×4×4 wavevectors, with the long-ranged forces of the Born charges. A mode's diffusivity sums its couplings to the others by the heat flux, and we gave that sum's delta function a Gaussian's standard deviation of 1.1 to 1.2 meV, which is four spacings of the lower half of the modes. The modes have Bose–Einstein statistics, and the structure is frozen at every temperature. Anharmonicity, the long free paths of sound waves, any electrons' heat and a film's interfaces are left out.", "known_error": "It usually reads low, and it failed its check on films. For about 55 bulk oxide glasses at room temperature, it gave a median 0.8 of the measured value, and 0.65 to 1.1 for eight in ten. About a quarter of those were measured as diffusivities, which we multiplied by our own heat capacities. For 19 oxide and nitride films the median was 0.8 too, but that range was 0.5 to 1.6, and it predicted the changes between one laboratory's films no better than assuming none. In–Zn and In–Ga–Zn oxides read 0.45 to 0.75, and no oxide of Hf or Zr could be checked. Other temperatures are nearly unchecked, and the cold values can be much lower still, as Si₃N₄'s was at 100 K.", "numerical_tests": "In tests on three to fourteen oxide cells each, other k-points, a higher cutoff or HSE06 moved the value at 300 K by under 2%. Twice the atoms moved Al₂O₃'s by 2%, and SiO₂'s by −1 ± 8%. VASP's force constants, with our own sum, agreed within 3% in two cells.", "cautions": ["Some of these results are doubtful; see the notes after them."], "at_300_k_w_per_m_k": 0.833, "its_standard_error_over_the_cells": 0.02, "by_cell_at_300_k_w_per_m_k": {"1": 0.833, "2": 0.911, "3": 0.752, "4": 0.832, "5": 0.882, "6": 0.785}, "thermal_diffusivity_at_300_k_mm2_per_s": 0.329, "by_temperature_w_per_m_k": {"100 K": 0.405, "150 K": 0.559, "200 K": 0.679, "250 K": 0.768, "300 K": 0.833, "400 K": 0.915, "500 K": 0.961, "600 K": 0.989}, "notes_on_the_results": {"cautions": ["In cells 2 and 6, some interpolated modes away from Γ are imaginary, and are left out."]}}, "minimum_thermal_conductivity": {"method": "Cahill and Pohl's formula, for comparison, with the speeds of sound from Voigt's averages of VASP's r²SCAN+rVV10 elastic constants. For those a learned potential proposed how the ions follow a strain.", "known_error": "For about 75 oxides and nitrides, the value at 300 K was a median 1.0 times the measured one, and 0.7 to 1.6 for eight in ten. Such cells' Young's moduli average about a fifth under the measured ones, so the speeds are probably a tenth low.", "longitudinal_and_transverse_speeds_km_per_s": [4.73, 2.46], "at_300_k_w_per_m_k": 0.91, "at_high_temperature_w_per_m_k": 1.0}, "thermodynamics": {"method": "Our harmonic sums over the same r²SCAN+rVV10 modes of our DFT code, at constant volume.", "known_error": "They weren't checked against measurements. They leave out anharmonicity, expansion, the glass transition and the configurational entropy.", "heat_capacity_j_per_g_k": {"100 K": 0.119, "150 K": 0.176, "200 K": 0.223, "250 K": 0.258, "300 K": 0.284, "400 K": 0.318, "500 K": 0.337, "600 K": 0.349}, "vibrational_entropy_at_300_k_j_per_k_and_mole_of_atoms": 19.9, "zero_point_energy_mev_per_atom": 69.5}, "vibrations": {"method": "Our sums over the same harmonic r²SCAN+rVV10 modes and Allen–Feldman diffusivities of our DFT code, with the cells pooled. A participation ratio is 1 where all atoms share a mode's energy equally.", "known_error": "They weren't checked against measurements. In four cells of various glasses, VASP's wavenumbers agreed within about 5 cm⁻¹ (root mean square). So small a cell describes the lowest band poorly, and overstates a localised mode's participation ratio.", "columns": ["per cent of the modes", "their mean diffusivity in mm²/s", "per cent of the conductivity at 300 K", "their mean participation ratio at Γ", "per cent of the infrared intensity at Γ, by the Born charges of every cell"], "by_wavenumber_per_cm": {"0 to 50": [1.9, 0.788, 6.2, 0.17, 0.1], "50 to 100": [8.0, 0.457, 14.7, 0.23, 0.6], "100 to 150": [10.0, 0.385, 15.1, 0.26, 1.2], "150 to 200": [8.7, 0.332, 11.0, 0.31, 2.6], "200 to 250": [7.8, 0.246, 7.1, 0.35, 6.0], "250 to 300": [6.6, 0.268, 6.2, 0.35, 11.0], "300 to 350": [6.6, 0.292, 6.4, 0.33, 13.1], "350 to 400": [6.7, 0.299, 6.3, 0.35, 12.8], "400 to 450": [6.6, 0.296, 5.7, 0.34, 12.1], "450 to 500": [7.1, 0.295, 5.6, 0.33, 10.1], "500 to 550": [6.5, 0.289, 4.6, 0.31, 8.2], "550 to 600": [5.5, 0.284, 3.5, 0.29, 6.1], "600 to 650": [4.3, 0.29, 2.5, 0.27, 4.7], "650 to 700": [3.7, 0.305, 2.0, 0.27, 2.6], "700 to 750": [3.5, 0.261, 1.5, 0.25, 2.7], "750 to 800": [3.0, 0.215, 0.9, 0.19, 2.5], "800 to 850": [2.2, 0.15, 0.4, 0.11, 2.2], "850 to 900": [1.0, 0.085, 0.1, 0.05, 0.8], "900 to 950": [0.2, 0.025, 0.0, 0.03, 0.2], "950 to 1000": [0.1, 0.016, 0.0, 0.02, 0.1]}}, "dielectric_response": {"method": "Perturbation theory in r²SCAN+rVV10 by our DFT code, on a shifted 2×2×2 mesh, with the ions' part from the harmonic modes at Γ. One soft mode can dominate that part in a cell, so these are medians over every cell.", "known_error": "These weren't themselves checked against measurements. In 356 oxide cells both constants were a median 2% above those of a method in VASP, whose static constant erred by about 25% against measured oxides. That one was 1.6 to 1.8 times too high for five of nine films with much La or Zr, and only 0.4 to 0.6 of the four highest measured constants, those of Nb₂O₅, SrTa₂O₆, LaLuO₃ and a bismuth borate.", "electronic_dielectric_constant": 4.18, "static_dielectric_constant": 17.9, "mean_born_charges_e": {"Al": 2.98, "Hf": 4.95, "O": -2.43}}, "notes_on_the_results": {"remarks": ["1 of the 6 melts showed Bragg peaks at first, and ended amorphous only when cooled again, faster."]}, "run_times": ["r²SCAN+rVV10 relaxation, perturbation theory with a field and Allen–Feldman sums in our DFT code, 6 runs (98 to 103 atoms): 742 to 891 s each on 16 vCPUs (AMD EPYC)."]}